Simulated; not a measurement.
{"formula": "CaZn2Sb2", "space_group": "P-3m1", "property": "point defect", "of": {"defect": "Li on Zn's site"}, "method": {"name": "HSE06 supercell at one k-point, with the atoms held where r²SCAN+rVV10 left them after a search in PBEsol, and corrected for its size", "program": "VASP 6.6.1, with our DFT code for the band gap and the permittivities, and pydefect 0.10.1 for the correction"}, "notes": ["Charges from +1 to −1 were calculated, in a supercell of 50 atoms whose images lie 10.7 Å apart. There, at one mean-value k-point, away from Γ, VASP relaxed seven defect structures with PBEsol, and then, with r²SCAN+rVV10, the best at each charge that the defect held. A relaxation stops, often at its first step in the second functional, once it is predicted to gain under 4 meV more in the first or 8 meV in the second, and that gain is counted. One that runs out of steps may have up to 50 meV left. The size correction (after Kumagai and Oba) uses a static permittivity of 19 to 22 by axis, from our DFT code's perturbation theory with r²SCAN. That functional gives this crystal a direct gap of only 0.16 eV, so the permittivity is a rough one, from a coarse k-mesh that avoids the points of high symmetry.", "Only the nearest neighbours are listed, so longer bonds may be left out.", "A shallow level's depth isn't the hybrid's own, since the model takes its mass and permittivity from the study in r²SCAN.", "The remaining notes are on the crystal's structure and ground state.", "With spin–orbit coupling a gap in r²SCAN+rVV10 is usually too narrow, so it needn't be nearer the real one than the gap without."], "caution": "Some of these results are doubtful; see the notes after them.", "structure": {"cell": {"a": 4.42, "c": 7.413}, "sites": [["Ca", "1a", 0, 0, 0], ["Zn", "2d", "1/3", "2/3", 0.3684], ["Sb", "2d", "1/3", "2/3", 0.7422]], "relaxed_in": "r²SCAN+rVV10", "starting_structure": "a measured one from the Crystallography Open Database"}, "values": {"host_band_gap_eV": 0.5, "stable_charges": [0, -1], "transition_levels": [{"charges": "0/-1", "above_valence_band_eV": 0.0, "below_conduction_band_eV": 0.5, "kind": "shallow acceptor"}]}, "ground_state": {"method": "r²SCAN+rVV10", "program": "our DFT code", "energy_above_hull_meV_per_atom": 0, "magnetic_order": "none"}, "notes_on_the_results": {"notes": ["VASP then ran HSE06 on two of the defect's structures and on the perfect cell, with the atoms held. Those are the states that were stable in r²SCAN or might become so, and the hybrid hasn't tested any other charge. The valence-band top is the perfect cell's highest level, moved by r²SCAN's step from its k-point to the true top, and the gap of 0.5 eV is HSE06's by our DFT code. Spin–orbit coupling is left out, and may narrow that gap by up to a few tenths of an eV.", "As the Fermi level rises through the gap, the defect's charge goes from 0 to −1. (0/−1) is shallow: no deeper state of its hole was found, and a hydrogen-like model with a calculated band mass of 0.27 free-electron masses binds it by under 0.01 eV. No positive state was found to be stable in the gap.", "Counting from the valence-band top, the study from r²SCAN+rVV10's energies, in the same gap, has (0/−1) shallow, under 0.01 eV from the valence-band top by a hydrogen-like model.", "At a charge of −1, it has 4 Sb at 2.73 to 2.76 Å and 3 Zn at 3.02 to 3.10 Å, where Zn had 4 Sb at 2.68 to 2.77 Å and 3 Zn at 3.21 Å.", "In HSE06 some of the charge is in a band at a charge of 0, so that state is left out.", "These further numbers aren't settled. A state at a charge of 0 isn't counted, since some of the charge is in a band. If it is counted, then by HSE06's own states, at 0 and −1, (0/−1) lies 0.14 eV inside the valence band. The energy of so spread a hole depends on the cell. At its one k-point, the perfect crystal's highest filled level lies 0.38 eV below the valence-band top, and the hole gains up to 0.10 eV by exchange with itself.", "The remaining notes are on the crystal's structure and ground state.", "In r²SCAN+rVV10, a gap as narrow as this crystal's is often half the real one, or less."], "on_the_method": {"known_error": "Only two deep acceptors' levels were checked, which were 0.06 and 0.13 eV deeper than measured."}}, "run_times": {"this_property": ["Our DFT code, r²SCAN single point, 2 runs (5 atoms): 6 s (75 k-points) and 7 s (375 k-points) on 4 vCPUs (AMD EPYC).", "Our DFT code, r²SCAN single point with band energies, 3 runs (5 atoms, 240 k-points): from 7 s (bands at 3 k-points) to 18 s (bands at 139 k-points) on 4 vCPUs, summing to 33 s.", "Our DFT code, HSE06 single point (5 atoms, 144 k-points): 20 s on 16 vCPUs (AMD EPYC).", "Our DFT code, HSE06 single point with band energies (5 atoms, 144 k-points, bands at 4 k-points): 43 s on 16 vCPUs (AMD EPYC).", "Our DFT code, r²SCAN single point with band energies (5 atoms, 196 k-points, bands at 4 k-points): 7 s on 4 vCPUs (AMD EPYC).", "Our DFT code, r²SCAN DFPT permittivity and Born charges with their ground state (5 atoms, 75 k-points): 2.3 min on 4 vCPUs (AMD EPYC).", "Our DFT code, r²SCAN DFPT Γ-point phonons with their ground state (5 atoms, 75 k-points): 4.5 min on 4 vCPUs (AMD EPYC).", "pydefect, finite-size charge corrections, 7 runs: 2 to 3 s each on 4 vCPUs (AMD EPYC), summing to 15 s.", "Its runs, timed or not, include those on the perfect crystal, and the semilocal search for the defect's structures."]}}